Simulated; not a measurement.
{"step": "CCCHCCC* → CCHCC* + C2*", "covered_by": "Al*, 16 in the cell, or 15.6 a nm²", "face": "IrAl(110)", "about": "Part of a network of reactions for the thermal atomic layer deposition of IrAl on itself. The slab was cut from the crystal at rev-vdW-DF2's lattice (a = 3.006 Å), and is 6.5 Å thick, with its lowest 50% of atoms held and Al and Ir outermost. In rev-vdW-DF2 it had the lowest surface energy, by only 1 to 3%, of 8 endings of 5 low-index faces that aren't polar, each in its smallest cell, at chemical potentials midway between those of the film's equilibria with its two neighbouring solids. In rev-vdW-DF2's tests of this slab with Cl, CO and an adatom, a finer k-mesh than the energies' moved an energy of adsorption by up to 0.04 eV (2.2%), a wider cell (where the site was the same) by 0.02 eV (1.0%), and more held layers by 0.08 eV (4.1%), where the percentages are of those energies' mean size.", "method": "Plane-wave PAW DFT in our DFT code. rev-vdW-DF2 made the structures and vibrations, from starts that learned potentials proposed, and r²SCAN+rVV10, optB88-vdW and RPBE are single points on those structures. optB88-vdW is close kin to rev-vdW-DF2, so their agreement shows little. RPBE has no dispersion, so it binds large fragments too weakly, to the slab and to each other. A star marks what is adsorbed. Energies are electronic, with no zero-point energy unless they say so. PET-MAD ran with D3 dispersion. The slab is Al32Ir32, with its lowest 32 atoms held, in a cell of 1.02 nm² by 25 Å, with a dipole correction. Its k-mesh is 2×2 shifted for structures and 3×3 for energies, which are extrapolated from a Gaussian smearing of 0.2 eV. Each energy had a search for lower electronic states. rev-vdW-DF2's also tested for a magnet, and the other methods have spin only where it found one. In a bond or a structure the slab's atoms are marked (s) and the layer's (l), and z is from the slab's highest atom under the layer alone. Atoms count as bonded within 1.22 times the sum of their covalent radii plus 0.1 Å, and hollows of different stacking aren't told apart. Wavenumbers are with the slab held still, so by the reduced mass the stretch of a bond to one of its atoms is too low, by up to about half where that atom is much the lighter. The layer is held still too, so the stretch of a heavy atom's bond to one of its light atoms can be several times too low. The layer serves as the surface. Its atoms stay near their places in the lowest arrangement found in which all touch the slab, and none of the slab's moves by over about 1.8 Å. Each energy is taken against that layer alone. Whatever the equation names is added to the whole layer. Whether such a layer would form, or last at a process's temperature, isn't tested here. Each reactant and product is at its lowest found, in a cell of its own with the whole layer.", "the_layer_alone_in_rev-vdW-DF2": {"copies_by_their_bonds": {"Al to 1 Al and 2 Ir": 8, "Al to 2 Al and 1 Ir": 8}, "contacts_of_bonding_length_between_copies": {"Al–Al": 48}}, "search": "The learned potential PET-MAD began 18 scans and 40 guesses with the bonds half made, and refined the lowest. DFT tried 3 of its lowest paths, and a lower one may exist. Moves between sites are taken to be faster than the step.", "known_errors": ["Against 15 barriers of small molecules on Ru, Rh, Ir and NiAl, derived from measurements (three are those of functionals that match molecular beams, one of them RPBE), the mean absolute error was 0.41 eV (46% of the mean size) in rev-vdW-DF2, 0.50 (55%) in r²SCAN+rVV10, 0.35 (39%) in optB88-vdW and 0.16 (18%) in RPBE. On average rev-vdW-DF2 put the 7 from the gas 0.56 eV (77%) too low, the 5 splittings on the surface 0.29 eV (31%) too low and the 3 recombinations 0.28 eV (22%) too high. In rev-vdW-DF2, 29 differences between them of over 0.2 eV (0.87 on average) were 58% off, and 86% had the right sign. So rev-vdW-DF2 missed our pass mark (0.2 eV and 25%, with differences under 50% off and 85% right in sign). RPBE met it. Trends between faces are barely tested. No measured case had a halogen, a precursor or a large ligand, or was on Mo or a silicide.", "That check is of clean faces. Among spectators only two values were checked, water's binding among O on Ru and CO's barrier to burning among O on Rh (with 0.44 of a layer, against the measured 0.5), and the mean absolute error was 0.18 eV (20% of the mean size) in rev-vdW-DF2, 0.33 (37%) in r²SCAN+rVV10, 0.18 (21%) in optB88-vdW and 0.27 (30%) in RPBE. These are too few for a pass.", "A lower arrangement may exist. A fragment that is no step's reactant has seldom had such a start.", "Of 161 random states and tops on covered faces, a search twice as long from another seed found one lower by over 0.1 eV for 29 (18%), by 1.12 eV at most, and only a higher one for 25. It found one for 1 of the 2 that had none.", "In 14 random cases with no spin in the narrower cells, VASP's r²SCAN+rVV10 gave the saddles' heights over their two ends within 0.008 eV of this program's on average (1.0% of their mean size), and 0.04 eV at worst."], "outcome": "The top is a saddle that was converged on DFT's forces, with a negative curvature along its mode. DFT relaxations from its two sides gave the structures before and after it. Those could stop at 0.05 eV/Å, so either may be a shelf and no true minimum.", "top_above_the_reactants_eV": {"covered": {"rev-vdW-DF2": 1.91, "r²SCAN+rVV10": 1.66, "optB88-vdW": 2.05, "RPBE": 2.0, "range": "0.39 eV, 20% of their mean size (0.39 eV without RPBE)"}, "clean": {"rev-vdW-DF2": 1.44, "r²SCAN+rVV10": 1.42, "optB88-vdW": 1.49, "RPBE": 1.6}}, "top_above_the_products_eV": {"covered": {"rev-vdW-DF2": 1.43, "r²SCAN+rVV10": 1.68, "optB88-vdW": 1.49, "RPBE": 1.58, "range": "0.25 eV, 16% of their mean size (0.25 eV without RPBE)"}, "clean": {"rev-vdW-DF2": 1.36, "r²SCAN+rVV10": 1.49, "optB88-vdW": 1.33, "RPBE": 1.35}}, "reaction_energy_eV": {"covered": {"rev-vdW-DF2": 0.49, "r²SCAN+rVV10": -0.01, "optB88-vdW": 0.56, "RPBE": 0.42, "range": "0.57 eV, 154% of their mean size (0.57 eV without RPBE)", "signs": "too near zero to tell"}, "clean": {"rev-vdW-DF2": 0.08, "r²SCAN+rVV10": -0.07, "optB88-vdW": 0.15, "RPBE": 0.25}}, "rise_of_the_top_from_the_clean_face_eV": {"rev-vdW-DF2": 0.59, "r²SCAN+rVV10": 0.56, "optB88-vdW": 0.31, "RPBE": 0.59, "range": "0.28 eV, 55% of their mean size (0.28 eV without RPBE)", "signs": "agree"}, "rates": {"about": "By transition-state theory, at kT/h over the highest in free energy of the top and the two sides, with no tunnelling, diffusion or count of equivalent paths. Where two fragments meet, a constant is per site, and is to be multiplied by both coverages. The adsorbate's atoms vibrate harmonically on a rigid slab, with imaginary modes and those under 50 cm⁻¹ raised to that, which understates the entropy of what is loosely bound. They leave out the layer's own vibrations and the entropy of its arrangements.", "°C": [200, 300, 400], "forward": {"rev-vdW-DF2_zero_point_change_to_the_top_eV": -0.09, "rev-vdW-DF2_prefactor_over_the_top_at_300_°C_per_s": "1.7e+13", "log10_rate_constant_per_s": {"rev-vdW-DF2": [-6.2, -2.8, -0.3], "r²SCAN+rVV10": [-3.6, -0.6, 1.5], "optB88-vdW": [-7.7, -3.9, -1.3], "RPBE": [-7.2, -3.5, -1.0], "range": [4.1, 3.3, 2.8], "range_without_RPBE": [4.1, 3.3, 2.8]}}, "backward": {"rev-vdW-DF2_zero_point_change_to_the_top_eV": -0.04, "rev-vdW-DF2_prefactor_over_the_top_at_300_°C_per_s": "7.3e+12", "log10_rate_constant_per_s": {"rev-vdW-DF2": [-1.9, 0.7, 2.5], "r²SCAN+rVV10": [-4.6, -1.5, 0.6], "optB88-vdW": [-2.6, 0.1, 2.0], "RPBE": [-3.6, -0.7, 1.4], "range": [2.7, 2.2, 1.9], "range_without_RPBE": [2.7, 2.2, 1.9]}}}, "in_rev-vdW-DF2": {"apart": {"CCCHCCC*": "C to 3 Al; C to 1 Al (×2); C to 2 Al; C to 4 Al", "C2*": "C to 3 Al (×2)", "CCHCC*": "C to 3 Al; C to 1 Al; C to 4 Al"}, "along_the_path": {"before": {"eV_against_the_top_on_the_structures_mesh": -1.11, "parting_C2–C3_Å": 1.3, "bonded": "C to 4 Al; C to 2 Al; C to 1 Al (×2); C to 3 Al"}, "top": {"eV_against_the_top_on_the_structures_mesh": 0.0, "parting_C2–C3_Å": 2.04, "bonded": "C to 3 Al (×3); C to 4 Al; C to 1 Al"}, "after": {"eV_against_the_top_on_the_structures_mesh": -0.49, "parting_C2–C3_Å": 2.83, "bonded": "C to 3 Al (×2); C to 2 Al; C to 4 Al; C to 1 Al"}}, "at_the_top": {"bonds_to_the_slab_Å": {"C1–Al(l)": [1.95, 2.05, 2.06], "C2–Al(l)": [1.98, 2.3, 2.44], "C3–Al(l)": [2.08, 2.11, 2.28, 2.3], "C6–Al(l)": [2.33], "C7–Al(l)": [2.02, 2.06, 2.17]}, "own_bonds_Å": {"C1–C2": 1.35, "C3–C4": 1.49, "C4–H5": 1.09, "C4–C6": 1.36, "C6–C7": 1.32}, "bader_charge_e": "not given, as its basins were doubtful", "work_function_eV": {"the_layer_alone": 4.38, "with_it": 4.37}, "wavenumbers_cm-1": "342i 153 227 286 325 331 349 367 382 399 466 497 553 604 723 971 1106 1236 1320 1657 3071", "structure_Å": "C1 0.00 0.00 3.08; C2 -1.04 0.73 3.55; C3 -2.94 0.04 3.33; C4 -3.66 0.35 4.59; H5 -3.16 0.43 5.56; C6 -4.99 0.61 4.40; C7 -5.97 0.60 3.52; Al(l) 1.31 -1.10 2.15; Al(l) 0.77 1.71 2.24; Al(l) -1.52 -1.13 2.30; Al(l) -1.90 1.61 2.00; Al(l) -4.38 1.51 2.34; Al(l) -4.04 -1.18 2.05; Al(l) -6.61 -1.07 2.49; Al(l) -7.02 1.60 2.12"}}, "doubts": ["Some of these results are doubtful; see the notes after them."], "notes_on_the_results": {"doubts": ["CCCHCCC* moves an atom of the slab or the layer by 1.25 Å, so it doesn't simply lie on the face as that was cut.", "In rev-vdW-DF2 1 of 5 starts of CCCHCCC* didn't stay as they were. The lowest of those moved an atom of the surface by 1.6 Å, 0.14 eV below the given state, which may be short-lived.", "C2* moves distant atoms of the slab or the layer by up to 1.37 Å, so its energy may include a change of the face itself.", "In rev-vdW-DF2 1 of 5 starts of CCHCC* didn't stay as they were. The lowest of those moved an atom of the surface by 1.7 Å, 0.15 eV above the given state."]}, "run_times": ["a search for a fragment's layers with the learned potential PET-MAD (84 atoms): 885 s on 16 vCPUs (AMD EPYC).", "anneals by molecular dynamics, and relaxations with a learned potential, and not DFT (80 atoms): 128 s on one shared H100.", "relaxations with a learned potential, and not DFT (80 atoms): 1 s on one shared H100.", "rev-vdW-DF2 relaxation of a slab in our DFT code, 4 runs (80 atoms): 44 to 108 s each on 16 vCPUs (AMD EPYC, Intel Xeon).", "rev-vdW-DF2 single point on a slab in our DFT code, with a search for lower electronic states, 4 runs (80 to 87 atoms): 15 to 555 s each on 16 vCPUs (AMD EPYC, Intel Xeon).", "a search for a fragment's poses with the learned potential PET-MAD (87 atoms): 598 s on 16 vCPUs (AMD EPYC).", "a search for a step's saddles with the learned potential PET-MAD (87 atoms): 1,858 s on 16 vCPUs (Intel Xeon).", "rev-vdW-DF2 search for a saddle and its ends in our DFT code, with the learned potential PET-MAD choosing the steps (87 atoms): 715 s on 16 vCPUs (AMD EPYC).", "r²SCAN+rVV10 single point on a slab in our DFT code, with a search for lower electronic states, 2 runs (80 to 87 atoms): 114 to 146 s each on 16 vCPUs (AMD EPYC, Intel Xeon).", "optB88-vdW single point on a slab in our DFT code, with a search for lower electronic states, 2 runs (80 to 87 atoms): 30 to 49 s each on 16 vCPUs (AMD EPYC, Intel Xeon).", "RPBE single point on a slab in our DFT code, with a search for lower electronic states, 2 runs (80 to 87 atoms): 25 to 28 s each on 16 vCPUs (AMD EPYC).", "rev-vdW-DF2 force constants of an adsorbate by finite differences in our DFT code, 2 runs (87 atoms): 799 to 1,002 s each on 16 vCPUs (Intel Xeon)."]}